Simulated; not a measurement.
{"series": "Capture at the levels of Au_Si–Li_i in silicon", "what_changes": "the charge", "about": "These values are gathered from the members' own records, and the series may have further members that aren't given here. A pair of members is compared in the methods that have both. The methods disagree on it if two put it in opposite orders, each by more than any stated margin, and it's otherwise too close to tell if one is within that margin. Signs are counted likewise. A percentage is null where the mean size is within the margin. Agreement between methods doesn't show that they're right.", "quantities": [{"quantity": "the level above the valence band, in eV", "methods_and_checks": ["DFT, in supercells of 120 to 224 sites, with the screened hybrid HSE06, r²SCAN with 1/ε∞ of exact exchange (DD-r²SCAN), the middle-range hybrid HISS and plain r²SCAN. Each has its own band edges and its own curves, along the line between the two charges' minima. A small v is a vacancy. HSE06's levels passed their lab check, missing 55 measured ones, mostly in Si, Ge and GaN, by 0.13 eV on average (10% of the gap), while HISS's and r²SCAN's failed it. HSE06's differences within a host missed by 0.14 eV, nearly their own mean size, its only three in oxides were about 0.4 eV too shallow, and no gate oxide or silicon nitride was checked."], "members": [{"member": "(+1/0)", "note": "Its own record has further notes.", "HSE06": 0.25, "DD-r²SCAN": 0.25, "HISS": 0.39, "r²SCAN": 0.09}, {"member": "(0/-1)", "note": "Its own record has further notes.", "HSE06": 0.73, "DD-r²SCAN": 0.74, "HISS": 0.91, "r²SCAN": 0.55}, {"member": "(-1/-2)", "note": "Its own record has further notes. It's outside the gap in r²SCAN.", "HSE06": 1.12, "DD-r²SCAN": 1.12, "HISS": 1.33, "r²SCAN": 0.91}], "agreement": {"margin": 0.03, "all methods": {"on_each_member's_sign": {"agree": 3, "disagree": 0}, "on_each_pair's_order": {"agree": 3, "disagree": 0}}, "DD-r²SCAN against HSE06": {"on_each_member's_sign": {"agree": 3, "disagree": 0}, "on_each_pair's_order": {"agree": 3, "disagree": 0}, "mean_difference": 0.00333, "mean_absolute_difference_in_changes_between_members_as_percent_of_their_mean_size": 1.1}, "HISS against HSE06": {"on_each_member's_sign": {"agree": 3, "disagree": 0}, "on_each_pair's_order": {"agree": 3, "disagree": 0}, "mean_difference": 0.177, "mean_absolute_difference_as_percent_of_the_mean_size": 25.2, "mean_absolute_difference_in_changes_between_members_as_percent_of_their_mean_size": 8.0}, "r²SCAN against HSE06": {"on_each_member's_sign": {"agree": 3, "disagree": 0}, "on_each_pair's_order": {"agree": 3, "disagree": 0}, "mean_difference": -0.183, "mean_absolute_difference_as_percent_of_the_mean_size": 26.2, "mean_absolute_difference_in_changes_between_members_as_percent_of_their_mean_size": 5.7}}}, {"quantity": "the mean of the two charges' relaxation energies, in eV", "methods_and_checks": ["DFT, in supercells of 120 to 224 sites, with the screened hybrid HSE06, r²SCAN with 1/ε∞ of exact exchange (DD-r²SCAN), the middle-range hybrid HISS and plain r²SCAN. Each has its own band edges and its own curves, along the line between the two charges' minima. A small v is a vacancy. These missed their lab check: 20 in HSE06, mostly in GaN, were too large by 0.17 eV on average (53% of their mean), as an offset and not a factor, though changes within a host were good to 28%."], "members": [{"member": "(+1/0)", "note": "Its own record has further notes.", "HSE06": 0.1, "DD-r²SCAN": 0.09, "HISS": 0.11, "r²SCAN": 0.07}, {"member": "(0/-1)", "note": "Its own record has further notes.", "HSE06": 0.11, "DD-r²SCAN": 0.1, "HISS": 0.12, "r²SCAN": 0.07}, {"member": "(-1/-2)", "note": "Its own record has further notes.", "HSE06": 0.1, "DD-r²SCAN": 0.1, "HISS": 0.12, "r²SCAN": 0.07}], "agreement": {"margin": 0.03, "all methods": {"on_each_member's_sign": {"agree": 3, "disagree": 0}, "on_each_pair's_order": {"agree": 0, "disagree": 0, "too_close_to_tell": 3}}, "DD-r²SCAN against HSE06": {"on_each_member's_sign": {"agree": 3, "disagree": 0}, "on_each_pair's_order": {"agree": 0, "disagree": 0, "too_close_to_tell": 3}, "mean_difference": -0.00667, "mean_absolute_difference_as_percent_of_the_mean_size": 6.5, "mean_absolute_difference_in_changes_between_members_as_percent_of_their_mean_size": null}, "HISS against HSE06": {"on_each_member's_sign": {"agree": 3, "disagree": 0}, "on_each_pair's_order": {"agree": 0, "disagree": 0, "too_close_to_tell": 3}, "mean_difference": 0.0133, "mean_absolute_difference_as_percent_of_the_mean_size": 12.9, "mean_absolute_difference_in_changes_between_members_as_percent_of_their_mean_size": null}, "r²SCAN against HSE06": {"on_each_member's_sign": {"agree": 3, "disagree": 0}, "on_each_pair's_order": {"agree": 0, "disagree": 0, "too_close_to_tell": 3}, "mean_difference": -0.0333, "mean_absolute_difference_as_percent_of_the_mean_size": 32.3, "mean_absolute_difference_in_changes_between_members_as_percent_of_their_mean_size": null}}}, {"quantity": "the classical barrier to capturing an electron, in eV, where the level is in the gap and the curves give one under 2.5", "methods_and_checks": ["DFT, in supercells of 120 to 224 sites, with the screened hybrid HSE06, r²SCAN with 1/ε∞ of exact exchange (DD-r²SCAN), the middle-range hybrid HISS and plain r²SCAN. Each has its own band edges and its own curves, along the line between the two charges' minima. A small v is a vacancy. These missed their lab check: half of 16 in HSE06 were 0.12 to 2.3 eV where the measured activation energy is under 0.09, so a high one doesn't show that the real capture is slow."], "members": [{"member": "(+1/0)", "note": "Its own record has further notes. HSE06's, DD-r²SCAN's, HISS's and r²SCAN's rest on an extended curve."}, {"member": "(0/-1)", "note": "Its own record has further notes. HSE06's is 0.2 to 0.5, by where the extension begins. HISS's rests on an extended curve. In HSE06 the range of the electron's barrier includes an extension from a point at which two orbitals seem to mix, which tends to be too high."}, {"member": "(-1/-2)", "note": "Its own record has further notes.", "HSE06": 0.02, "DD-r²SCAN": 0.01, "HISS": 0.0}]}, {"quantity": "the classical barrier to capturing a hole, in eV, where the level is in the gap and the curves give one under 2.5", "methods_and_checks": ["DFT, in supercells of 120 to 224 sites, with the screened hybrid HSE06, r²SCAN with 1/ε∞ of exact exchange (DD-r²SCAN), the middle-range hybrid HISS and plain r²SCAN. Each has its own band edges and its own curves, along the line between the two charges' minima. A small v is a vacancy. These missed their lab check: half of 16 in HSE06 were 0.12 to 2.3 eV where the measured activation energy is under 0.09, so a high one doesn't show that the real capture is slow."], "members": [{"member": "(+1/0)", "note": "Its own record has further notes. HISS's and r²SCAN's rest on an extended curve.", "HSE06": 0.07, "DD-r²SCAN": 0.09, "r²SCAN": 0.0}, {"member": "(0/-1)", "note": "Its own record has further notes. HSE06's, DD-r²SCAN's, HISS's and r²SCAN's rest on an extended curve."}, {"member": "(-1/-2)", "note": "Its own record has further notes. HSE06's is 2.4 to over 2.5, by where the extension begins. In HSE06 the range of the hole's barrier includes an extension from a point at which two orbitals seem to mix, which tends to be too high."}]}]}